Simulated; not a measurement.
{"formula": "YCrMoO6", "space_group": "P-31c", "property": "relaxed structure and formation energy", "method": {"name": "r²SCAN+U (U = 1 eV on Cr and 2.7 eV on Mo)", "program": "dft", "known_error": "On oxides and halides with a U in our tests, it missed measured formation enthalpies by 0.03 eV per atom and volumes by 1% on average. Its competing phases and elements may have used any of our builds. Put on one zero, their energies agreed within 0.13 meV per atom in nine of ten, but about one magnetic run in fifty ended in another state."}, "notes": ["A learned potential took the relaxation's first steps, and DFT finished it. No distortion of lower symmetry was looked for, except any that an order of spins or orbitals brings, so the crystal may be unstable against one.", "The hull is built from a list of measured and predicted phases of these elements, in the same method. Most of those were relaxed by a learned potential and then loosely by DFT, which in a few left the potential's cell as it was.", "The energies of the metals with a U, and of O₂, F₂ and Cl₂, each have a shift that is fitted to measured formation enthalpies.", "The formation energy is relative to hcp Y (ferromagnetic in r²SCAN, unlike the real metal; the moments lower that metal by about 40 meV per Y atom), Cr's fitted energy, Mo's fitted energy and O₂'s fitted energy.", "Our list of phases has no other structure of this formula, so none was compared.", "In our tests on oxides, the gap in r²SCAN with a U missed measured ones by 0.5 eV on average, and was about as often too wide as too narrow.", "r²SCAN+U can choose the wrong magnetic order, or give one to a crystal that really has none."], "caution": "Some of these results are doubtful; see the notes after them.", "values": {"formation_energy_eV_per_atom": -2.648, "energy_above_hull_meV_per_atom": 47, "band_gap_eV": 1.61, "gap_is_direct": false, "least_direct_gap_eV": 1.67, "density_g_per_cm3": 5.08, "volume_Å3_per_atom": 12.09, "magnetic_order": "ferromagnetic", "kind_of_order_is_decided_in_this_method": false, "net_moment_μB_per_formula_unit": 3.0, "dimensions_of_bonding": 3, "is_polar": false, "nearest_neighbours_Å": {"Mo–O": 1.92, "Cr–O": 1.98, "Y–O": 2.29}, "neighbours": {"Y": "6 O at 2.29 Å [YO₆ octahedron]", "Cr": "6 O at 1.98 Å [CrO₆ octahedron, angles 80 to 94°]", "Mo": "6 O at 1.92 Å [MoO₆ octahedron, angles 84 to 93°]", "O": "1 Mo at 1.92 Å, 1 Cr at 1.98 Å (Mo–O–Cr 98°) and 1 Y at 2.29 Å"}, "shortest_distances_of_other_pairs_Å": {"Cr–Mo": 2.94, "Y–Cr": 3.81, "Y–Mo": 3.81}, "lowest_mixture_of_other_formulas": [{"formula": "Y2Mo3O12", "space_group": "P-42_1m", "share_of_atoms": 0.472, "formation_energy_eV_per_atom": -2.624, "structure_is_from": "the Materials Project"}, {"formula": "Cr2O3", "space_group": "R-3c", "share_of_atoms": 0.278, "formation_energy_eV_per_atom": -2.375, "structure_is_from": "the Materials Project"}, {"formula": "Y2MoO6", "space_group": "C2/c", "share_of_atoms": 0.25, "formation_energy_eV_per_atom": -3.183, "structure_is_from": "the Materials Project"}], "energy_above_that_mixture_meV_per_atom": 47}, "structure": {"cell": {"a": 5.089, "c": 9.707}, "sites": [["Y", "2b", 0, 0, 0], ["Cr", "2c", "1/3", "2/3", 0.25], ["Mo", "2d", "2/3", "1/3", 0.25], ["O", "12i", 0.009, 0.366, 0.6404]], "relaxed_in": "r²SCAN+U (U = 1 eV on Cr and 2.7 eV on Mo)", "before_relaxation": {"source": "a calculated one from the Open Quantum Materials Database", "space_group": "P-31c", "cell": {"a": 5.125, "c": 9.637}, "sites": [["Y", "2b", 0, 0, 0], ["Cr", "2c", "1/3", "2/3", 0.25], ["Mo", "2d", "2/3", "1/3", 0.25], ["O", "12i", 0.0092, 0.3655, 0.6383]]}}, "notes_on_the_results": {"notes": ["Through its 6 O, Y shares corners with 6 Cr and 6 Mo. Through its 6 O, Cr shares edges with 3 Mo, and corners with 6 Y. Through its 6 O, Mo shares edges with 3 Cr, and corners with 6 Y.", "The magnetic order is undecided, since the lowest states are too close to rank with confidence.", "The gap depends on the order: in r²SCAN+U and on the same k-points, another state, with opposed spins and no net moment, has a gap that is 0.12 eV wider.", "Occupations of the d shells' natural orbitals, out of 1 for each spin, with U = 1 eV on Cr and 2.7 eV on Mo: Cr, majority 0.98 × 2, 0.97, 0.31 × 2 and minority 0.24 × 2, 0.09 × 3; Mo, majority 0.42 × 2, 0.38 × 2, 0.37 and minority 0.42 × 2, 0.34 × 3.", "The band gap is indirect, from a point near k = (0.66, −0.32, 0.41) to Γ. Both edges of the gap belong to the majority spin. The least direct gap within one spin lies at Γ. Here k is in the reciprocal axes of the conventional cell."]}, "run_times": {"relaxation_and_ground_state": ["The learned potential PET-OMat, first guess at the structure, which DFT may not use (18 atoms): 8 s on 4 vCPUs (Intel Xeon).", "r²SCAN+U single point, 5 runs: from 5 s (18 atoms, 32 k-points, spin-polarised, light settings) to 14 s (18 atoms, 48 k-points, spin-polarised) on 4 vCPUs (AMD EPYC), summing to 47 s.", "r²SCAN+U single point, 5 runs (spin-polarised): from 11 s (36 atoms, 16 k-points, light settings) to 31 s (36 atoms, 128 k-points) on 16 vCPUs (AMD EPYC), summing to 79 s.", "r²SCAN+U relaxation (18 atoms, 48 k-points, spin-polarised, 5 steps): 11 s on 16 vCPUs (AMD EPYC).", "r²SCAN+U single point with band energies, 2 runs (18 atoms, 256 k-points, spin-polarised): 14 s (bands at 15 k-points) and 17 s (bands at 52 k-points) on 16 vCPUs (AMD EPYC).", "Together these used 36 vCPU-minutes."]}}